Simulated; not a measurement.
{"material": "amorphous C₅₇H₄₃ at 1.752 g/cm³", "family": "covalent amorphous films", "design": {"base": "C", "second": "H", "second_percent": 43, "third": null, "third_percent": 0, "fourth": null, "fourth_percent": 0, "packing": 72}, "nominal_atomic_percent": {"C": 57.0, "H": 43.0}, "method": "Learned potentials (NEPs) cooled 6 melts of about 144 atoms (starting temperature 4000 K) at 8.8 K/ps, at the design's density. Of several coolings of each, the amorphous one of lowest energy was annealed by the learned potential PET-MAD. The amorphous ones were 6 from NEP89. r²SCAN+rVV10 then relaxed each glass's atoms at 0 K. Springs hindered gas molecules from forming while it was hot, and where there is Si they also hinder any O from bonding to C or H. The density is an input. So fast a quench leaves far more dangling bonds than a real film has, and the composition may really crystallise or unmix. VASP then calculated the cells in r²SCAN+rVV10 at one k-point, without spin. A cell counts as relaxed if no force is over 0.15 eV/Å. A learned potential proposes how the ions follow a strain or a field, and directions in which it slides are pinned. That can leave one cell's modulus a fifth too high. The moduli are Voigt's averages, an upper bound. Neighbours are counted within 0.4 Å of the sum of their covalent radii but not across four-membered rings, and their means are over the atoms other than hydrogen. The mean bond length averages each kind of bond's median, and leaves out bonds to hydrogen. The formation energy is from the elements' crystals and molecules, whose runs had their own cutoff and k-meshes, with no correction. The electrons' responses are plain r²SCAN's. The spectrum is of independent electrons on a finer mesh, with the empty bands raised by HSE06's shift. The index is at 633 nm, from ε∞ in a finite field, with that spectrum's dispersion. A defect's absorption can pull a cell's index below √ε∞.", "check_against_measurements": {"summary": "Against measurements on deposited films, at their measured densities, this method's mean error, and its root-mean-square error in a change, were: Young's modulus 15% high and 31% (9 cases, and 4 with no value); index 31% high and 76% (10 cases, and 7 with no value); dielectric constant κ 4% low and 23% (13 cases, and 1 with no value). Over amorphous materials of all sorts, they were 1% high and 2% for 50 bond lengths, and 1% high and 13% for 53 coordination numbers. The index did no better than predicting no change. No formation energy or thermal conductivity was compared.", "properties": {"Young's modulus": {"bar": "missed, with an error in a change of 31%, against a bar of 22% and 143% for predicting no change", "least_change_taken_as_resolved": "37%"}, "dielectric constant κ": {"bar": "missed, with an error in a change of 23%, against a bar of 15% and 40% for predicting no change", "least_change_taken_as_resolved": "27%"}, "mean bond length": {"bar": "missed, with an error in a change of 2.7% among films, against a bar of 2% and 22% for predicting no change", "least_change_taken_as_resolved": "4%"}, "mean coordination number": {"bar": "missed, with an error in a change of 13% (15% among films), against a bar of 10% and 69% for predicting no change", "least_change_taken_as_resolved": "17%"}}, "failed": {"refractive index": "an error in a change of 76%, against a bar of 3.5% and 18% for predicting no change"}}, "density_g_per_cm3": {"mean": 1.752, "standard_error": 0.0, "cells": 6}, "youngs_modulus_gpa": {"mean": 105.749, "standard_error": 3.145, "cells": 6}, "mean_coordination": {"mean": 3.351, "standard_error": 0.017, "cells": 6}, "mean_bond_length_angstrom": {"mean": 1.45, "standard_error": 0.009, "cells": 6}, "formation_energy_ev_per_atom": {"mean": 0.111, "standard_error": 0.011, "cells": 6}, "pressure_gpa": {"mean": 5.749, "standard_error": 0.269, "cells": 6}, "reuss_lower_bound_on_youngs_modulus_gpa": 81.569, "neighbours": {"C": {"C": {"number": 2.596, "median_distance_angstrom": 1.45}, "H": {"number": 0.755, "median_distance_angstrom": 1.09}}, "H": {"C": {"number": 1.0, "median_distance_angstrom": 1.09}}}, "notes_on_the_results": {"remarks": ["Cell 1 gave no response to a field. Its gap in r²SCAN is under 0.25 eV, which is too narrow for a finite field.", "Cell 2 gave no response to a field. Its gap in r²SCAN is under 0.25 eV, which is too narrow for a finite field.", "Cell 3 gave no response to a field. Its gap in r²SCAN is under 0.25 eV, which is too narrow for a finite field.", "Cell 4 gave no response to a field. Its ε∞ was very uneven or far too large, as a level in the gap can make it, and is left out.", "HSE06's highest filled and lowest empty levels at Γ, which may be a defect's, lie 0.36, 0.26, 0.23, 0.69 eV apart in the cells. It puts the six levels on each side of the gap 0.60 eV further apart, on average, than r²SCAN does."]}, "run_times": ["melt and quenches on learned NEPs in LAMMPS, and an anneal on PET-MAD-S 1.6, 6 runs (144 to 145 atoms): 8,722 to 12,183 s each on 4 vCPUs (AMD EPYC).", "r²SCAN+rVV10 relaxation in VASP, 6 runs (144 to 145 atoms): 412 to 613 s each on 16 vCPUs (Intel Xeon).", "r²SCAN response to a field in VASP, with no result, 3 runs: 65 to 76 s each on 16 vCPUs (AMD EPYC).", "r²SCAN+rVV10 elastic constants in VASP, 6 runs (144 to 145 atoms): 716 to 1,958 s each on 16 vCPUs (AMD EPYC, Intel Xeon).", "HSE06 levels in VASP, 4 runs (144 atoms): 123 to 613 s each on 16 vCPUs (AMD EPYC, Intel Xeon).", "r²SCAN optical spectrum in VASP, 4 runs (144 atoms): 436 to 623 s each on 16 vCPUs (AMD EPYC, Intel Xeon).", "r²SCAN response to a field in VASP (144 atoms): 1,481 s on 16 vCPUs (Intel Xeon).", "r²SCAN+rVV10 force constants in VASP (144 atoms): 812 s on 16 vCPUs (AMD EPYC)."]}